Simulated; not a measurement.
{"formula": "EuYbSi4N7", "space_group": "P6_3mc", "property": "magnetic ground state among collinear orders", "method": {"name": "r²SCAN", "program": "dft", "known_error": "On compounds of Ce, Yb and the actinides in our tests, it told rightly whether a magnet has a net moment or is an antiferromagnet in 29 of 41, and gave moments to 30 of 43 that have no magnetic order."}, "notes": ["The moments are spins alone, and a site's is that within a sphere whose radius is about 0.4 of its atom's shortest bond.", "r²SCAN can make the volume of a compound of divalent Eu 5% too small. r²SCAN binds trivalent Yb too weakly, by about 0.6 eV for each Yb atom beyond its usual error, and divalent YbCl₂ by 0.4, in our tests against measurement. It also puts Yb's filled 4f levels too high, which narrows the gap of a compound of divalent Yb or closes it.", "r²SCAN can give a metal moments that are too large, or that the real one lacks, and can choose the wrong order."], "caution": "Some of these results are doubtful; see the notes after them.", "structure": {"cell": {"a": 5.978, "c": 9.774}, "sites": [["Eu", "2b", "1/3", "2/3", 0], ["Yb", "2b", "1/3", "2/3", 0.3654], ["Si", "2a", 0, 0, 0.44], ["Si", "6c", 0.1735, 0.8265, 0.6742], ["N", "2a", 0, 0, 0.2497], ["N", "6c", 0.1534, 0.8466, 0.5008], ["N", "6c", 0.4897, 0.5103, 0.7257]], "relaxed_in": "r²SCAN", "starting_structure": "a measured one from the Crystallography Open Database"}, "values": {"magnetic_order": "antiferromagnetic", "kind_of_order_is_decided_in_this_method": false, "net_moment_μB_per_formula_unit": 0.0, "site_moments_μB": {"Eu": [6.72, -6.72], "Yb": [0.76, -0.76]}, "list_of_orders": [{"order": "Eu opposed to Yb (spins opposed in all of the Eu–Yb pairs at 3.57 Å, all at 3.69 Å and none of the Eu–Eu pairs at 5.98 Å)", "energy_meV_per_magnetic_atom": -7.2}, {"order": "spins opposed in half of the Eu–Yb pairs at 3.57 Å, half at 3.69 Å and half of the Eu–Eu pairs at 5.98 Å", "energy_meV_per_magnetic_atom": -3.8}, {"order": "the ground state's order (spins opposed in none of the Eu–Yb pairs at 3.57 Å, all at 3.69 Å and half of the Eu–Eu pairs at 5.98 Å)", "energy_meV_per_magnetic_atom": -2.8}, {"order": "parallel spins", "energy_meV_per_magnetic_atom": 0}]}, "ground_state": {"method": "r²SCAN", "program": "dft", "energy_above_hull_meV_per_atom": 0}, "notes_on_the_results": {"notes": ["By their coarse meshes of k-points, the list's energies can be several meV off.", "The magnetic order is undecided, since the lowest states are too close to rank with confidence. One of them has a net moment of 0.8 μB per formula unit, and the values are for another. Spins are parallel out to 3.57 Å, and opposed in all of the Eu–Yb pairs at 3.69 Å. The spins form alternating (100) layers, 1.7 to 3.5 Å apart. The pairs that N bridges at over 140° are Eu–N–Eu at 5.98 Å (171 to 175°), half opposed.", "This is the lowest state found from 22 collinear starts. The list's distances and energies, per Eu or Yb atom, are from rougher runs with fewer k-points, on one structure close to the final one. With the full k-points, this state lies 4.1 meV per Eu or Yb atom below parallel spins. The order that is lowest in the list ends 2.1 meV per Eu or Yb atom above this one. Its orbitals stay ordered only under a strain of 1.5%, more than they cause, so that was kept, and its energy is a little above its minimum. The list leaves out further states, from −1.4 up.", "The starting structure's symmetry leaves electrons in a partly filled degenerate level, so strains that split it were tried too, and led to this state. Parallel spins weren't found with the same distortion, so the small difference between the two may hold more than a coupling of the spins.", "A distortion to a lower symmetry shifts atoms by up to 0.01 Å, which is averaged out in the structure that is given. Before that averaging, Eu has 12 N at 2.87 to 3.14 Å.", "The ground state's Fermi level lies about 0.1 eV below a gap of about 1.8 eV, with 2 holes between them for every 26 atoms. r²SCAN puts europium's filled 4f states too high, which often closes a gap. In that functional the crystal's electrons nearly fill whole bands, so the real one may well be a semiconductor.", "Its bands and formation energy have no values with spin–orbit coupling, since the run with it ended with other moments than the run without, which may or may not be the coupling's doing.", "The sizes of their spin moments in μB with the coupling, and in brackets without it, are: Eu 6.69 (6.72), Yb 0.67 (0.76), net 0.69 (0.00) per formula unit."]}}